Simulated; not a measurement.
{"formula": "LaVSb3", "space_group": "Pbcm", "property": "Bader charges", "method": {"name": "r²SCAN+rVV10, with Bader's analysis of the density", "program": "our DFT code", "known_error": "In our tests on over 100 crystals, our DFT code's and VASP's mean charges of an element differed by 0.01 e in the median, and by about 0.3 e at most, in perchlorates, where our DFT code's match a calculation with all the electrons."}, "notes": ["Sites are numbered by element in the order of the structure's list, and are given only where an element's atoms differ by 0.05 e or more.", "A Bader charge is not an oxidation state: in a salt it's usually smaller, and in an alloy it also counts how the atoms share the space.", "Our own script averages the atoms' charges, and gives any maximum of the density on a bond between two like atoms of a non-metal or metalloid to those atoms.", "Electrons between the atoms, as in an electride, count as an atom's unless the density has a maximum there.", "The values leave out spin–orbit coupling.", "The remaining notes are on the crystal's structure and ground state.", "r²SCAN+rVV10 can give a metal moments that are too large, or that the real one lacks, and can choose the wrong order."], "structure": {"cell": {"a": 13.408, "b": 6.302, "c": 6.123}, "sites": [["La", "4d", 0.1911, 0.0017, 0.25], ["V", "4c", 0.5957, 0.25, 0], ["Sb", "4c", 0.9987, 0.25, 0], ["Sb", "4d", 0.2845, 0.4874, 0.25], ["Sb", "4d", 0.4374, 0.1066, 0.25]], "relaxed_in": "r²SCAN+rVV10", "starting_structure": "a calculated one from the Materials Project"}, "values": {"mean_charges_e": {"La": 1.5, "V": 0.84, "Sb": -0.78}, "charges_of_unlike_sites_e": {"Sb1": -0.6, "Sb2": -1.09, "Sb3": -0.64}, "mean_basin_volumes_Å3": {"La": 23.0, "V": 12.7, "Sb": 31.2}}, "ground_state": {"method": "r²SCAN+rVV10", "program": "our DFT code", "energy_above_hull_meV_per_atom": 0, "magnetic_order": "antiferromagnetic"}, "run_times": {"this_property": ["Our DFT code, r²SCAN+rVV10 single point with Bader charges (20 atoms, 224 k-points, spin-polarised): 5.0 min on 16 vCPUs (Intel Xeon)."]}}